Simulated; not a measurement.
{"formula": "C16H21NOTi", "space_group": "P-1", "property": "refractive index and optical absorption", "method": {"name": "r²SCAN+rVV10 by independent particles, moved to HSE06's gap, without excitons, local fields, phonons or spin–orbit coupling", "program": "dft", "known_error": "In our tests on three crystals of molecules or rare-gas atoms the refractive index was 6 to 9% too high, partly because their relaxed cells are denser than the measured ones."}, "notes": ["The onsets rest on HSE06's gap, which is too narrow in such crystals, and leave out excitons, which lower a real edge and so take back much of that error, or reverse it. In our two tests, that gap lay 0.3 and 0.4 eV above the measured edge of absorption.", "Coordinates of k are in the reciprocal axes of the conventional cell.", "The remaining notes are on the crystal's structure and ground state.", "In a crystal of molecules, the gap in r²SCAN+rVV10 was typically 35 to 45% narrower than by G₀W₀ in our tests."], "caution": "Some of these results are doubtful; see the notes after them.", "structure": {"cell": {"a": 8.8, "b": 8.897, "c": 10.054, "alpha": 112.43, "beta": 91.08, "gamma": 104.85}, "sites": [["N", "2i", 0.0136, 0.0223, 0.2794], ["H", "2i", 0.0217, 0.7061, 0.4807], ["H", "2i", 0.0166, 0.5214, 0.8197], ["H", "2i", 0.0972, 0.1641, 0.0281], ["H", "2i", 0.1544, 0.6516, 0.5772], ["H", "2i", 0.1353, 0.8763, 0.8071], ["H", "2i", 0.2112, 0.8477, 0.5584], ["H", "2i", 0.2399, 0.6055, 0.1227], ["H", "2i", 0.2222, 0.6282, 0.3062], ["H", "2i", 0.2348, 0.3903, 0.4939], ["H", "2i", 0.1948, 0.8181, -0.0052], ["H", "2i", 0.3098, 0.6093, 0.847], ["H", "2i", 0.3141, 0.0972, 0.7546], ["H", "2i", 0.3798, 0.0218, 0.4647], ["H", "2i", 0.3485, -0.0203, -0.0262], ["H", "2i", 0.3769, 0.775, 0.2703], ["H", "2i", 0.4134, 0.2883, 0.0783], ["H", "2i", 0.39, 0.8695, 0.0778], ["H", "2i", 0.4553, 0.2423, 0.509], ["H", "2i", 0.4575, 0.398, 0.8156], ["H", "2i", 0.4994, 0.4281, 0.366], ["H", "2i", 0.5175, 0.0963, 0.3608], ["Ti", "2i", 0.2416, 0.0769, 0.2509], ["C", "2i", 0.0024, 0.2602, 0.7698], ["C", "2i", 0.046, 0.8369, 0.7136], ["C", "2i", 0.0809, 0.4285, 0.8045], ["C", "2i", 0.0828, 0.1366, 0.7504], ["C", "2i", 0.1077, 0.2745, 0.2688], ["C", "2i", 0.1124, 0.7558, 0.5742], ["C", "2i", 0.1674, 0.2367, 0.1335], ["C", "2i", 0.2395, 0.3572, 0.3791], ["C", "2i", 0.2551, 0.6955, 0.2357], ["C", "2i", 0.247, 0.4774, 0.8196], ["C", "2i", 0.2487, 0.1889, 0.7678], ["C", "2i", 0.3018, 0.9237, 0.0492], ["C", "2i", 0.3345, 0.299, 0.1602], ["C", "2i", 0.3291, 0.3584, 0.8021], ["C", "2i", 0.3793, 0.3725, 0.3115], ["C", "2i", 0.4154, 0.1176, 0.4197], ["O", "2i", 0.1599, 0.8088, 0.2508]], "relaxed_in": "r²SCAN+rVV10", "starting_structure": "a measured one from the Crystallography Open Database"}, "values": {"refractive_index_at_long_wavelengths": 1.81, "electronic_permittivity": 3.28, "refractive_index_at_589_nm": 1.87, "refractive_index_at_589_nm_by_polarisation": {"at 11° from c": 1.72, "at 31° from b": 1.88, "at 45° from a": 2.0}, "birefringence_at_long_wavelengths": 0.227, "birefringence_at_589_nm": 0.282, "abbe_number": 18, "onset_of_direct_absorption_at_1_per_μm_eV": 3.62, "onset_above_band_gap_eV": 0.08, "onset_of_direct_absorption_at_10_per_μm_eV": 3.88, "direct_absorption_at_589_nm_per_μm": 0, "efficiency_of_an_ideal_solar_cell_0.5_μm_thick_by_direct_absorption_percent": 0.8}, "ground_state": {"method": "r²SCAN+rVV10", "program": "dft", "energy_above_hull_meV_per_atom": 235, "magnetic_order": "none"}, "notes_on_the_results": {"notes": ["Every transition is moved up by 0.95 eV, which makes the least direct gap 3.55 eV, as in HSE06. That is also its band gap, to within 0.02 eV.", "The transition across r²SCAN+rVV10's least direct gap, at the zone-boundary point k = (0.5, −0.5, 0.5), is forbidden or nearly so: its Kane energy 2|p|²/m is under 0.01 eV. The first transition at that point whose mean Kane energy is 1 eV or more lies 2.05 eV higher.", "Some polarisation reaches 1 per μm at 3.60 eV, but from 4.21 to 4.38 eV none does, and only at 4.54 eV do they all. The first polarisation lies at 47° from b and the last at 21° from c, 79° apart. In between, the strongest absorption falls back to 0.00 per μm, at 4.27 eV.", "Up to 11 eV, the mean ε₂, smoothed by 0.1 eV, has 6 peaks, of which the lowest in energy and the most prominent are 3.0 at 4.0 eV, 2.5 at 5.0 eV, 3.5 at 6.1 eV and 3.0 at 7.6 eV.", "A weaker band lies below the main absorption, and the onset at 1 per μm may be either's.", "The remaining notes are on the crystal's structure and ground state.", "Its volume ends 6% smaller than in the measured structure from which it began. The calculation leaves out thermal and zero-point expansion."]}, "run_times": {"this_property": ["HSE06 single point with band energies (80 atoms, 18 k-points, bands at 7 k-points): 72 s on 32 vCPUs (Intel Xeon).", "r²SCAN+rVV10 single point with independent-particle optics (80 atoms, 36 k-points, 297 bands, k·p interpolation between the k-points): 1.7 min on 16 vCPUs (Intel Xeon).", "r²SCAN+rVV10 single point with independent-particle optics (80 atoms, 36 k-points, 1 k-point for the optics, 118 empty bands): 93 s on 16 vCPUs (Intel Xeon).", "Together these used 91 vCPU-minutes."]}}